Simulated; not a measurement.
{"formula": "BaInIrO6", "space_group": "P312", "property": "altermagnetism and spin splitting", "method": {"name": "r²SCAN", "program": "dft", "known_error": "Its classing of a given order agreed with a second analysis for all 137 antiferromagnets in our tests, so it is as sure as the calculated order and structure."}, "notes": ["These values belong to the calculated collinear order, which may well not be the real one, and another order would have others.", "The values leave out spin–orbit coupling.", "The remaining notes are on the crystal's structure and ground state.", "Without a U, r²SCAN can turn an insulating oxide or halide with moments into a metal.", "The magnetic orders were compared without spin–orbit coupling, which is strong on Ir, and can change which is lowest.", "r²SCAN can give a metal moments that are too large, or that the real one lacks, and can choose the wrong order."], "caution": "The crystal's structure or ground state is in some doubt; see the notes after the results.", "structure": {"cell": {"a": 5.464, "c": 5.582}, "sites": [["Ba", "1a", 0, 0, 0], ["In", "1d", "1/3", "2/3", 0.5], ["Ir", "1f", "2/3", "1/3", 0.5], ["O", "6l", 0.4004, 0.0349, 0.6965]], "relaxed_in": "r²SCAN", "starting_structure": "a calculated one from the Alexandria database"}, "values": {"is_altermagnet": false, "largest_spin_moment_within_a_sphere_μB": 0.7}, "ground_state": {"method": "r²SCAN", "program": "dft", "energy_above_hull_meV_per_atom": 123, "magnetic_order": "antiferromagnetic"}, "notes_on_the_results": {"notes": ["In the calculated order, spins are opposed in 2/3 of the Ir–Ir pairs at 5.46 Å and in all at 5.58 Å. The real crystal's pattern can be another.", "It isn't an altermagnet, since a translation takes one spin's atoms to the other's, which makes the two spins' bands the same at every k-point. None of the orders that were searched is one.", "The remaining notes are on the crystal's structure and ground state.", "In its magnetic order, a distortion strains the crystal by up to 0.5% and shifts atoms by up to 0.03 Å, which is averaged out in the structure that is given.", "Spin–orbit coupling takes the ground state's density of states at the Fermi level from 0.62 to 0.40 per eV per atom. So large a change may come from a sharp peak, and is then unreliable."]}}